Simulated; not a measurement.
{"formula": "CsK2Cu3P2", "space_group": "R-3m", "property": "electric field gradients and quadrupole couplings", "method": {"name": "r²SCAN+rVV10", "program": "dft", "known_error": "In our tests on 74 crystals, 83 quadrupole couplings of various elements lay typically 10% from the measured ones, and within 25% four times in five, though small ones can be far off."}, "notes": ["The gradients are for atoms at rest. Vzz is the tensor's principal value of largest size. A coupling is the size of eQVzz/h, for the isotope's tabulated quadrupole moment Q (Stone, IAEA, INDC(NDS)-0833, 2021).", "The remaining notes are on the crystal's structure and ground state.", "The gap in r²SCAN+rVV10 is typically 20 to 30% too narrow, by our tests."], "values": {"sites": {"Cs": {"Vzz_1e21_V_per_m2": -6.76, "asymmetry": 0.0, "isotope": "133Cs", "quadrupole_coupling_size_MHz": 0.561, "highest_NQR_line_MHz": 0.12}, "K": {"Vzz_1e21_V_per_m2": 0.95, "asymmetry": 0.0, "isotope": "39K", "quadrupole_coupling_size_MHz": 1.38, "highest_NQR_line_MHz": 0.69}, "Cu": {"Vzz_1e21_V_per_m2": -10.0, "asymmetry": 0.02, "Vzz_axis": "towards a neighbouring P", "isotope": "63Cu", "quadrupole_coupling_size_MHz": 53.3, "highest_NQR_line_MHz": 26.6}, "P": {"Vzz_1e21_V_per_m2": 0.051, "asymmetry": 0.0}}}, "structure": {"cell": {"a": 5.712, "c": 20.315}, "sites": [["Cs", "3a", 0, 0, 0], ["K", "6c", 0, 0, 0.4096], ["Cu", "9d", 0.5, 0, 0.5], ["P", "6c", 0, 0, 0.2407]], "relaxed_in": "r²SCAN+rVV10", "starting_structure": "a calculated one, made by putting other elements into a structure from the Materials Project or the Crystallography Open Database and relaxing it with the learned potential PET-OMat"}, "ground_state": {"method": "r²SCAN+rVV10", "program": "dft", "energy_above_hull_meV_per_atom": 0, "magnetic_order": "none"}, "notes_on_the_results": {"notes": ["Among the atoms of Cu, Vzz lies along 3 different directions.", "By Löwdin's projections, Cu's d orbitals hold 9.78 electrons, and dxy + dx²−y² − (dxz + dyz)/2 − dz² is +0.13, with z along the axis of Vzz. These counts move charge from anions to cations, so they compare only between sites with like neighbours, and to about 0.03 electron. A positive imbalance makes Vzz more positive, but uneven p orbitals, which aren't counted, often outweigh it."]}, "run_times": {"this_property": ["r²SCAN+rVV10 single point with electric field gradients (8 atoms, 245 k-points): 25 s on 4 vCPUs (Intel Xeon).", "r²SCAN+rVV10 single point (8 atoms, 245 k-points): 35 s on 4 vCPUs (Intel Xeon).", "Together these used 4.0 vCPU-minutes."]}}